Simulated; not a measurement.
{"formula": "KAgPtF6", "space_group": "P-31c", "property": "band gap", "method": {"name": "HSE06, without phonons or spin–orbit coupling, but for the values that name the coupling", "program": "dft", "known_error": "We have no test on such crystals, and in our tests on nine compounds of Pd, Pt or Ir without moments, none an oxide, fluoride or chloride, HSE06 missed the measured gap by 0.3 eV on average, either way."}, "notes": ["If this gap lies between the filled and the empty d levels of Pt, excitations within that shell can absorb light far below it.", "HSE06's band edges were sought on its k-mesh, at points where the ground state's bands lie at or near their edges, and where its own levels pointed to a narrower gap. So a place that symmetry doesn't fix is usually taken from those bands, and is only rough.", "The change that spin–orbit coupling makes to the gap is from HSE06 made self-consistent with it.", "Coordinates of k are in the reciprocal axes of the conventional cell."], "structure": {"cell": {"a": 6.241, "c": 8.06}, "sites": [["K", "2c", "1/3", "2/3", 0.25], ["Ag", "2b", 0, 0, 0], ["Pt", "2d", "2/3", "1/3", 0.25], ["F", "12i", 0.0792, 0.3998, 0.6159]], "relaxed_in": "r²SCAN", "starting_structure": "a calculated one from the Alexandria database"}, "values": {"band_gap_eV": 3.96, "gap_type": "indirect", "valence_top_at": "near k = (0.14, 0.14, 0.27)", "conduction_bottom_at": "near k = (0.66, −0.33, 0.36)", "least_direct_gap_eV": 4.0, "least_direct_gap_at": "near k = (0.62, −0.29, 0.36)", "band_gap_with_spin_orbit_eV": 3.89, "least_direct_gap_with_spin_orbit_eV": 3.99}, "ground_state": {"method": "r²SCAN", "program": "dft", "energy_above_hull_meV_per_atom": 36, "band_gap_eV": 2.42, "band_gap_with_spin_orbit_eV": 2.33, "magnetic_order": "none"}, "run_times": {"this_property": ["HSE06 single point with band energies, 2 runs (18 atoms): 26 s (18 k-points, bands at 3 k-points) and 49 s (48 k-points, bands at 5 k-points) on 16 vCPUs (Intel Xeon).", "HSE06+SOC single point with band energies (18 atoms, 18 k-points, bands at 3 k-points): 2.4 min on 32 vCPUs (Intel Xeon).", "Together these used 97 vCPU-minutes."]}}